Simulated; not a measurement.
{"formula": "Ga5As3S3", "space_group": "Pmm2", "property": "point defect", "of": {"defect": "O on As's site", "site": ["As", "1c", 0.5, 0, 0.2597]}, "method": {"name": "r²SCAN supercell at one k-point, searched from several starting structures in PBEsol, corrected for its size, and set against HSE06's band edges", "program": "VASP 6.6.1, with our DFT code for the band edges and the permittivity, and pydefect 0.10.1 for the correction"}, "notes": ["O₂ is taken as no richer than at 1000 K and 1 bar, and all else is at 0 K.", "Only the nearest neighbours are listed, so longer bonds may be left out.", "The remaining notes are on the crystal's structure and ground state.", "The gap in r²SCAN is typically 20 to 30% too narrow, by our tests."], "structure": {"cell": {"a": 3.884, "b": 11.606, "c": 5.577}, "sites": [["Ga", "1a", 0, 0, 0], ["Ga", "2g", 0, 0.3454, 0.0274], ["Ga", "2h", 0.5, 0.1748, 0.5042], ["As", "1c", 0.5, 0, 0.2597], ["As", "2g", 0, 0.1767, 0.7627], ["S", "1b", 0, 0.5, 0.7964], ["S", "2h", 0.5, 0.3401, 0.2738]], "relaxed_in": "r²SCAN", "starting_structure": "a calculated one, made by putting other elements into a structure from the Materials Project or the Crystallography Open Database and relaxing it with the learned potential PET-OMat"}, "values": {"host_band_gap_eV": 1.71, "stable_charges": [1, -1], "transition_levels": [{"charges": "+1/-1", "above_valence_band_eV": 0.89, "below_conduction_band_eV": 0.82}], "formation_energy_with_fermi_level_at_valence_band_top_eV": {"+1": 1.2, "0": 2.2, "-1": 2.98}, "formation_energy_with_fermi_level_in_mid_gap_eV": 2.06, "growth_for_these_energies": {"favours_the_defect": "most", "chemical_potentials_from_elements_at_0_K_eV": {"O": -3.08, "As": -0.31}, "in_equilibrium_with": ["the phases into which the crystal would decompose, in its place", "solid GaAs from the Materials Project", "solid Ga₂S₃ from the Materials Project", "solid Ga₂O₃ from the Materials Project", "solid GaS from the Materials Project"]}, "capture_of_a_carrier": {"charge_before": 0, "captures": "electron", "zero_phonon_line_eV": 0.93, "relaxation_energy_eV": 0.7, "mean_phonon_energy_meV": 14, "huang_rhys_factor": 50.6, "classical_barrier_to_nonradiative_capture_eV": 0.02, "emission_peak_if_radiative_eV": null, "emission_width_at_300_K_eV": null}}, "ground_state": {"method": "r²SCAN", "program": "our DFT code", "energy_above_hull_meV_per_atom": 20, "magnetic_order": "none"}, "notes_on_the_results": {"notes": ["Charges from +1 to −1 were calculated, in a supercell of 55 atoms whose images lie 9.6 Å apart. There, at one mean-value k-point, away from Γ, VASP relaxed 13 defect structures with PBEsol, and then, with r²SCAN, the best at each charge that the defect held. A relaxation stops, often at its first step in the second functional, once it is predicted to gain under 4 meV more in the first or 8 meV in the second, and that gain is counted. One that runs out of steps may have up to 50 meV left. The size correction (after Kumagai and Oba) uses a static permittivity of 10.2 to 12.7 by axis. Of two sites it is on the one that is lowest at a charge of +1, by 0.10 eV in PBEsol. Its other charges were started only there, and on another site its levels may differ.", "Aligned by the mean electrostatic potential, HSE06's valence-band top lies 0.19 eV below r²SCAN's, and its conduction-band bottom 0.23 eV above r²SCAN's, whose gap is 1.29 eV with the supercell's settings. Unless it is said below, a deep level stays put while those edges move, so its depth changes by that edge's shift.", "The level (+1/−1) takes more than one electron at once (negative U), and there the charge 0 lies 0.11 eV higher.", "At a charge of +1, it has 3 Ga at 1.99 Å, where As had 4 Ga at 2.43 Å (of which 1 Ga is now 3.58 Å away), and lies 0.5 Å off the site. At a charge of −1, it has 3 Ga at 1.92 to 2.03 Å, where As had 4 Ga at 2.43 Å (of which 1 Ga is now 3.07 Å away), and lies 0.8 Å off the site, and one Ga atom has moved 1.0 Å towards the defect's site.", "These energies put the crystal 20 meV per atom above its competing phases of other formulas, which is within the functional's error, so it is taken as level with them, which narrows the chemical potentials' range or fixes them.", "At a charge of 0 the defect can capture an electron from the conduction-band bottom, which frees 0.93 eV. The atoms then move, by 10.5 amu^½ Å in mass-weighted distance, and give 0.70 eV to phonons, so the emission peaks at 0.23 eV. Of that relaxation, 0.05 eV is the correction for the cell's size, mostly for the ions' polarisation beyond it. The motion and its forces are only those within the cell. By the forces that set off that motion, the phonons' mean energy is 14 meV, and so the Huang–Rhys factor is 51. That makes the band 0.23 eV wide at half its height in the cold, and 0.45 eV at 300 K. The two states' parabolas cross 0.02 eV up, which is the classical barrier to capture without light. Any error in HSE06's gap passes into these energies. This capture is at the level (0/−1), 0.78 eV above the valence-band top and 0.93 eV below the conduction-band bottom. That isn't among the levels above, since the state at a charge of 0 misses being stable by 0.11 eV where it comes nearest. In that state, with one unpaired electron and 43% of the atoms' spin on one Ga, it has 3 Ga at 1.99 Å, where As had 4 Ga at 2.43 Å (of which 1 Ga is now 3.07 Å away), and lies 0.7 Å off the site. Stiff modes rule the phonons' mean energy, so the Huang–Rhys factor is a lower bound. By these energies so much of what the capture frees goes to phonons that it would hardly give light, so its peak and width are only for information. In our tests in GaN, this method's emission peaks were 0.15 to 0.9 eV too low."], "on_the_method": {"known_error": "Twenty donors' levels were 0.15 eV from measured ones on average, but the seven deeper than 0.1 eV were 0.4 off and the worst 1.4; formation energies were 0.5 eV off for Schottky and Frenkel pairs, nearly all in halides, and a like calculation of neutral oxygen vacancies was 0.8 eV off."}}, "run_times": {"this_property": ["Our DFT code, r²SCAN single point (11 atoms, 32 k-points): 12 s on 4 vCPUs (Intel Xeon).", "Our DFT code, HSE06 single point with band energies (11 atoms, 64 k-points, bands at 4 k-points): 1.8 min on 16 vCPUs (AMD EPYC).", "Our DFT code, r²SCAN single point with band energies (11 atoms, 72 k-points, bands at 4 k-points): 20 s on 4 vCPUs (Intel Xeon).", "Our DFT code, r²SCAN DFPT Γ-point phonons, permittivity and Born charges with their ground state (11 atoms, 100 k-points, further k-points of its own for the field's response): 2.2 min on 16 vCPUs (Intel Xeon).", "pydefect, finite-size charge corrections, 17 runs: 2 to 3 s each on 4 vCPUs (AMD EPYC), summing to 40 s.", "Its runs, timed or not, include those on the perfect crystal, and any on an element, but not those behind its hull of competing phases."]}}